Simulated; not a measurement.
{"formula": "InGaN2", "space_group": "Pmc2_1", "property": "barrier to an ion's migration", "of": {"ion": "N", "charge": -3, "mechanism": "vacancy", "path": "the easiest"}, "method": {"name": "r²SCAN in a supercell, on paths from nudged elastic bands in the learned potential PET-MAD", "program": "The DFT code, with UPET 0.3.1 and ASE 3.30 for the paths", "known_error": "Ions with a charge of over 2, whose supercells err more, weren't tested against measurements, but plain r²SCAN missed 15 measured barriers of other vacancies by 0.12 eV on average."}, "values": {"barrier_eV": null}, "structure": {"cell": {"a": 3.344, "b": 5.855, "c": 5.452}, "sites": [["In", "2a", 0, 0.1736, 0], ["Ga", "2b", 0.5, 0.3394, 0.499], ["N", "2a", 0, 0.1838, 0.6014], ["N", "2b", 0.5, 0.3573, 0.1423]], "relaxed_in": "r²SCAN", "starting_structure": "an ordered model of a disordered alloy, made by putting other elements into a structure from the Materials Project or the Crystallography Open Database and relaxing it with the learned potential PET-OMat"}, "ground_state": {"method": "r²SCAN", "program": "dft", "energy_above_hull_meV_per_atom": 33, "magnetic_order": "none"}, "notes_on_the_results": {"notes": ["No barrier is given, since with the charge of N as a simple ion, the vacancy's supercell has an empty level that is no higher than the top of the crystal's valence band, so the vacancy wouldn't keep that charge in r²SCAN.", "The search ran in the learned potential PET-MAD, in a supercell of 64 atoms that repeats every 10.4 Å, with the crystal's lattice held. The vacancy is made by removing N³⁻, against a uniform background charge. A real vacancy may take a lower charge than that.", "As the potential relaxes it in this supercell, without DFT, the vacancy is lowest at N2. It is 0.16 eV higher at N1. In r²SCAN, N1 is the lowest, and N2 is 0.25 eV higher.", "Energies are counted from the vacancy's lowest form, and the potential's values, in the same supercell, are in brackets. Those come from structures that the potential relaxed and DFT didn't. The vacancy's hop calculated in r²SCAN is one from N1 to N1, of 3.34 Å along a, with its saddle at 1.19 eV (2.92).", "DFT's steps broke off before they had settled the saddle at 1.19 eV, so that energy is only the last step's, and is no result. The potential's own energies, on structures that it relaxed and DFT didn't, give 2.92 eV in this supercell. Taken as they stand, DFT's give a path along a at 1.19 eV. That figure comes from a run that broke down, so it is no result.", "In the supercell the potential has 2.92 eV for the saddle that limits its own easiest path, and on the same structures, with no atom moved, a second potential, PET-OMat, has 2.43 eV.", "The remaining notes are on the crystal's structure and ground state.", "At its size, the gap in r²SCAN is typically 20 to 40% too narrow, by our tests, and can be under half the real one."]}, "run_times": {"this_property": ["The learned potential PET-MAD, relaxations and nudged elastic bands for a vacancy's hops (63 atoms, at least 8 paths, minima and saddles relaxed again with 255 atoms): 18 min on 16 vCPUs (AMD EPYC).", "The learned potential PET-MAD, finite-difference Hessian to precondition DFT's steps, 3 runs (63 atoms): 62 to 68 s each on 4 vCPUs (AMD EPYC), summing to 3.2 min.", "r²SCAN single point, 23 runs (63 atoms, 4 k-points, charged cell): 23 to 35 s each on 4 vCPUs (AMD EPYC), summing to 11 min.", "Together these used 5.6 vCPU-hours."]}}